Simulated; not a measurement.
{"formula": "Sr5IrAg", "space_group": "C2/c", "property": "orbital make-up of the electronic states", "method": {"name": "r²SCAN, with Löwdin's projections of the states", "program": "our DFT code", "known_error": "In our tests on 61 crystals, our DFT code and VASP agreed within 0.05 eV on a centre and 1 point on a share nine times in ten, but another choice of orbitals often changes a share by 10 to 60% of itself, and typically moves a centre by 0.1 eV, or by 0.3 for an early metal's d and 0.7 for a metal's p."}, "notes": ["Our DFT code projects the states on free atoms' orbitals, made orthogonal by Löwdin's method, and our own script averages over energy, so counts and shares are approximate.", "A shell's centre is the mean energy of the middle 80% of its filled states, over all its element's atoms, and its marks are the means around their 10% and 90% points. Its count includes its share of the bonds, so a formally empty shell has one too.", "Energies are from the Fermi level, and states are counted down to −12 eV. A shell may have gaps between its marks, so its centre is a mean and needn't be a level. Weight in a distant band can pull a mark far out, and the centre too.", "Densities of states are of both spins, and are converged to about 5%, except beside narrow peaks and in dips. Those at the Fermi level are averaged over about 0.1 eV, so beside a steep edge they take in its tail.", "The rest of the states lies in shells that aren't named, such as most elements' outer s, or in no orbital, as between the atoms. Most metals' empty p shells aren't projected on, so their neighbours' counts and shares take in part of that weight.", "The empty d shell of Sr is projected on for the shares, and not for the counts.", "The d shell of Sr is wide enough to take in part of the neighbours' states, so its weight at the Fermi level can be too high.", "These states are calculated without spin–orbit coupling, which would split Ir 5d."], "values": {"filled_shells": {"Ir 5d": {"electrons_per_atom": 9.0, "centre_eV": -1.81, "lower_mark_eV": -2.0, "upper_mark_eV": -1.4}, "Ag 4d": {"electrons_per_atom": 9.9, "centre_eV": -4.96, "lower_mark_eV": -5.1, "upper_mark_eV": -4.9}}, "states_at_the_fermi_level_per_eV_per_atom": 0.56, "mean_states_per_eV_per_atom_in_ranges_from_the_fermi_level": {"−1.5 to 0 eV": 0.63, "−0.3 to 0 eV": 0.58, "0 to 0.3 eV": 0.47, "0 to 1.5 eV": 0.92}, "shares_at_the_fermi_level_percent": {"Sr 4d": 65, "Ir 5d": 3, "the rest": 32}, "states_at_the_fermi_level_per_eV_per_atom_of_its_element": {"Sr 4d": 0.51, "Ir 5d": 0.11, "Ag 4d": 0.014}}, "structure": {"cell": {"a": 13.146, "b": 9.286, "c": 11.062, "beta": 113.62}, "sites": [["Sr", "4e", 0, 0.0897, 0.25], ["Sr", "8f", 0.0489, 0.2994, 0.966], ["Sr", "8f", 0.2359, 0.0693, 0.6379], ["Ir", "4a", 0, 0, 0], ["Ag", "4e", 0, 0.4391, 0.25]], "relaxed_in": "r²SCAN", "starting_structure": "a calculated one from the Alexandria database"}, "ground_state": {"method": "r²SCAN", "program": "our DFT code", "energy_above_hull_meV_per_atom": 78, "magnetic_order": "none"}, "notes_on_the_results": {"notes": ["Within 1.5 eV of the Fermi level the density of states, per eV and atom and averaged over about 0.1 eV, is highest (1.34) at +1.40 eV. Within 1.5 eV of the Fermi level it is lowest (0.45) at −0.35 eV."]}, "run_times": {"this_property": ["Our DFT code, r²SCAN single point with density of states, 2 runs (14 atoms, 100 k-points, 567-point k-mesh for the density of states): 84 to 85 s each on 16 vCPUs (Intel Xeon).", "Of these, the runs added for the analysis of the shells (methods run: r²SCAN) used 22 vCPU-minutes.", "Of these, the runs added for the analysis of the Fermi level (methods run: r²SCAN) used 23 vCPU-minutes.", "A calculation may also rest on runs that weren't added for it."]}}